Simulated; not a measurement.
{"formula": "Ca2InBiSb", "space_group": "P2_1/m", "property": "Bader charges", "method": {"name": "r²SCAN+rVV10, with Bader's analysis of the density", "program": "our DFT code", "known_error": "In our tests on over 100 crystals, our DFT code's and VASP's mean charges of an element differed by 0.01 e in the median, and by about 0.3 e at most, in perchlorates, where our DFT code's match a calculation with all the electrons."}, "notes": ["A Bader charge is not an oxidation state: in a salt it's usually smaller, and in an alloy it also counts how the atoms share the space.", "Our own script averages the atoms' charges, and gives any maximum of the density on a bond between two like atoms of a non-metal or metalloid to those atoms.", "Electrons between the atoms, as in an electride, count as an atom's unless the density has a maximum there.", "The values leave out spin–orbit coupling."], "values": {"mean_charges_e": {"Ca": 1.4, "In": -0.11, "Bi": -0.97, "Sb": -1.72}, "mean_basin_volumes_Å3": {"Ca": 15.7, "In": 27.4, "Bi": 44.1, "Sb": 50.3}}, "structure": {"cell": {"a": 8.662, "b": 4.512, "c": 8.73, "beta": 116.11}, "sites": [["Ca", "2e", 0.037, 0.25, 0.3213], ["Ca", "2e", 0.5726, 0.25, 0.7089], ["In", "2e", 0.6152, 0.25, 0.0837], ["Bi", "2e", 0.1488, 0.25, 0.9937], ["Sb", "2e", 0.7237, 0.25, 0.4408]], "relaxed_in": "r²SCAN+rVV10", "starting_structure": "a calculated one from the Alexandria database"}, "ground_state": {"method": "r²SCAN+rVV10", "program": "our DFT code", "energy_above_hull_meV_per_atom": 32, "magnetic_order": "none"}, "run_times": {"this_property": ["Our DFT code, r²SCAN+rVV10 single point with Bader charges (10 atoms, 288 k-points): 27 s on 16 vCPUs (AMD EPYC)."]}}